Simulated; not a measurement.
{"formula": "Na2Ta4O11", "space_group": "R-3c", "property": "point defect", "of": {"defect": "Ta vacancy", "site": ["Ta", "6b", 0, 0, 0]}, "method": {"name": "HSE06 supercell at one k-point, with the atoms held where r²SCAN left them after a search in PBEsol, and corrected for its size", "program": "VASP 6.6.1, with our DFT code for the band gap and the permittivities, and pydefect 0.10.1 for the correction"}, "notes": ["The remaining notes are on the crystal's structure and ground state.", "In a wide-gap oxide of Ti, V, Nb, Ta, Mo or W, the gap in r²SCAN is typically 0 to 15% below the measured edge of absorption, by our tests.", "With spin–orbit coupling a gap in r²SCAN is usually too narrow, so it needn't be nearer the real one than the gap without."], "caution": "Some of these results are doubtful; see the notes after them.", "structure": {"cell": {"a": 6.212, "c": 36.685}, "sites": [["Na", "12c", 0, 0, 0.1655], ["Ta", "6b", 0, 0, 0], ["Ta", "18e", 0.3633, 0, 0.25], ["O", "12c", 0, 0, 0.0939], ["O", "18e", 0.752, 0, 0.25], ["O", "36f", 0.0319, 0.2775, 0.5307]], "relaxed_in": "r²SCAN", "starting_structure": "a measured one from the Crystallography Open Database"}, "values": {"stable_charges": null, "transition_levels": null}, "ground_state": {"method": "r²SCAN", "program": "our DFT code", "energy_above_hull_meV_per_atom": 0, "magnetic_order": "none"}, "notes_on_the_results": {"notes": ["Charges from +3 to −5 were calculated, in a supercell of 102 atoms whose images lie 10.8 Å apart. There, at one mean-value k-point, away from Γ, VASP relaxed 70 defect structures with PBEsol, and then, with r²SCAN, the best at each charge that the defect held. A relaxation stops, often at its first step in the second functional, once it is predicted to gain under 4 meV more in the first or 8 meV in the second, and that gain is counted. One that runs out of steps may have up to 50 meV left. The size correction (after Kumagai and Oba) uses a static permittivity of 43 to 75 by axis. Of two sites it is on the one that is lowest at a charge of −5, by 0.62 eV in PBEsol. Its other charges were started only there, and on another site its levels may differ.", "VASP then ran HSE06 on ten of the defect's structures and on the perfect cell, with the atoms held. Those are the states that were stable in r²SCAN or might become so, and the hybrid hasn't tested any other charge. The valence-band top is the perfect cell's highest level, moved by r²SCAN's step from its k-point to the true top, and the gap of 5.0 eV is HSE06's by our DFT code. These values leave out spin–orbit coupling, which narrows the ground state's gap by 0.13 eV.", "Its levels in HSE06 aren't settled, since not every run finished soundly.", "Counting from the valence-band top, the study from r²SCAN's energies, in the same gap, has (+3/+2) at 1.32 eV; (+2/0) at 1.43 eV; (0/−1) at 1.95 eV; (−1/−5) at 2.06 eV. Not all of that study's levels are settled.", "These further numbers aren't settled. By HSE06's own states, at +3, +2, +1, 0, −1, −2, −3, −4 and −5, (+3/+2) lies 0.88 eV above the valence-band top, (+2/0) lies 1.57 eV above the valence-band top, the metastable (−4/−5) lies 1.60 eV above the valence-band top, (0/−1) lies 2.08 eV above the valence-band top and (−1/−5) lies 2.14 eV above the valence-band top.", "The remaining notes are on the crystal's structure and ground state.", "The ground state's band edges weren't searched for again with spin–orbit coupling, so its gap with that may be too wide."], "on_the_method": {"known_error": "This sort of defect wasn't checked systematically, but donors' levels deeper than 0.1 eV were 0.3 eV from measured ones on average, and anion vacancies' 0.5 eV."}}, "run_times": {"this_property": ["Our DFT code, r²SCAN single point (34 atoms, 32 k-points): 26 s on 4 vCPUs (Intel Xeon).", "Our DFT code, HSE06 single point (34 atoms, 16 k-points): 34 s on 16 vCPUs (AMD EPYC).", "Our DFT code, r²SCAN single point with band energies (34 atoms, 50 k-points, bands at 4 k-points): 13 s on 4 vCPUs (AMD EPYC).", "Our DFT code, r²SCAN DFPT Γ-point phonons, permittivity and Born charges with their ground state (34 atoms, 32 k-points, further k-points of its own for the field's response): 93 s on 16 vCPUs (AMD EPYC).", "pydefect, finite-size charge corrections, 95 runs: 2 to 5 s each on 4 vCPUs, summing to 3.6 min.", "Its runs, timed or not, include those on the perfect crystal, and the semilocal search for the defect's structures."]}}